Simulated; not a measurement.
{"formula": "NbFeB", "space_group": "P-62m", "property": "Bader charges", "method": {"name": "r²SCAN, with Bader's analysis of the density", "program": "our DFT code", "known_error": "In our tests on over 100 crystals, our DFT code's and VASP's mean charges of an element differed by 0.01 e in the median, and by about 0.3 e at most, in perchlorates, where our DFT code's match a calculation with all the electrons."}, "notes": ["Sites are numbered by element in the order of the structure's list, and are given only where an element's atoms differ by 0.05 e or more.", "A Bader charge is not an oxidation state: in a salt it's usually smaller, and in an alloy it also counts how the atoms share the space.", "Our own script averages the atoms' charges, and gives any maximum of the density on a bond between two like atoms of a non-metal or metalloid to those atoms.", "Electrons between the atoms, as in an electride, count as an atom's unless the density has a maximum there.", "The remaining notes are on the crystal's structure and ground state.", "A real form can lie above another if it is made at high pressure or temperature. DFT can also misrank two forms, as r²SCAN puts rutile above anatase, and hcp Co above bcc.", "r²SCAN puts the magnetic metals Cr, Fe and Co too low in energy beside many of their compounds, so one that has been made can seem unstable, most of all where that element is among its competing phases.", "r²SCAN can give a metal moments that are too large, or that the real one lacks, and can choose the wrong order."], "caution": "The crystal's structure or ground state is in some doubt; see the notes after the results.", "values": {"mean_charges_e": {"Nb": 1.31, "Fe": -0.09, "B": -1.22}, "charges_of_unlike_sites_e": {"B1": -0.95, "B2": -1.35}, "mean_basin_volumes_Å3": {"Nb": 12.1, "Fe": 10.9, "B": 10.4}}, "structure": {"cell": {"a": 6.036, "c": 3.171}, "sites": [["Nb", "3f", 0.4094, 0, 0], ["Fe", "3g", 0.7569, 0, 0.5], ["B", "1a", 0, 0, 0], ["B", "2d", "1/3", "2/3", 0.5]], "relaxed_in": "r²SCAN", "starting_structure": "a calculated one from the Materials Project"}, "ground_state": {"method": "r²SCAN", "program": "our DFT code", "energy_above_hull_meV_per_atom": 62, "magnetic_order": "ferrimagnetic"}, "notes_on_the_results": {"notes": ["The remaining notes are on the crystal's structure and ground state.", "Another structure of this formula, one built by analogy in space group Cmcm, lies 9 meV per atom below the crystal.", "A non-collinear magnetic order, of which none was calculated, is likely to be lower.", "In its magnetic order, a distortion shifts atoms by up to 0.01 Å, which is averaged out in the structure that is given."]}, "run_times": {"this_property": ["Our DFT code, r²SCAN single point with Bader charges (9 atoms, 864 k-points, spin-polarised): 1.9 min on 16 vCPUs (AMD EPYC)."]}}